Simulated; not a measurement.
{"formula": "C19H8AuCl10Tl", "space_group": "P-1", "property": "orbital make-up of the electronic states", "method": {"name": "r²SCAN+rVV10, with Löwdin's projections of the states", "program": "our DFT code", "known_error": "In our tests on 61 crystals, our DFT code and VASP agreed within 0.05 eV on a centre and 1 point on a share nine times in ten, but another choice of orbitals often changes a share by 10 to 60% of itself, and typically moves a centre by 0.1 eV, or by 0.3 for an early metal's d and 0.7 for a metal's p."}, "notes": ["Our DFT code projects the states on free atoms' orbitals, made orthogonal by Löwdin's method, and our own script averages over energy, so counts and shares are approximate.", "A shell's centre is the mean energy of the middle 80% of its filled states, over all its element's atoms, and its marks are the means around their 10% and 90% points. Its count includes its share of the bonds, so a formally empty shell has one too.", "The shares of the highest filled and the lowest empty state are means over any states that are degenerate with them. Those within 0.3 eV can differ, since a flatter band nearby can outweigh that state.", "The rest of the states lies in shells that aren't named, such as most elements' outer s, or in no orbital, as between the atoms. Most metals' empty p shells aren't projected on, so their neighbours' counts and shares take in part of that weight.", "These states are calculated without spin–orbit coupling, which would split Au 5d and Tl 6p.", "The remaining notes are on the crystal's structure and ground state.", "In a crystal of molecules, the gap in r²SCAN+rVV10 was typically 35 to 45% narrower than by G₀W₀ in our tests.", "With spin–orbit coupling a gap in r²SCAN+rVV10 is usually too narrow, so it needn't be nearer the real one than the gap without."], "caution": "The crystal's structure or ground state is in some doubt; see the notes after the results.", "values": {"filled_shells": {"Tl 6s": {"electrons_per_atom": 2.0, "centre_eV": -3.94, "lower_mark_eV": -6.0, "upper_mark_eV": -1.2}, "Tl 6p": {"electrons_per_atom": 0.7, "centre_eV": -3.03, "lower_mark_eV": null, "upper_mark_eV": -0.3}, "Au 5d": {"electrons_per_atom": 9.5, "centre_eV": -2.27, "lower_mark_eV": -4.6, "upper_mark_eV": -1.0}, "C 2p": {"electrons_per_atom": 3.0, "centre_eV": null, "lower_mark_eV": null, "upper_mark_eV": -1.1}, "H 1s": {"electrons_per_atom": 0.7, "centre_eV": -5.39, "lower_mark_eV": -9.2, "upper_mark_eV": -3.0}, "Cl 3p": {"electrons_per_atom": 5.0, "centre_eV": -3.68, "lower_mark_eV": -7.1, "upper_mark_eV": -1.5}}, "shares_within_0.3_eV_of_the_valence_band_top_percent": {"C 2p": 36, "Cl 3p": 21, "Au 5d": 20, "Tl 6p": 5, "Tl 6s": 3, "the rest": 16}, "shares_within_0.3_eV_of_the_conduction_band_bottom_percent": {"C 2p": 53, "Tl 6p": 23, "Cl 3p": 6, "Au 5d": 1, "the rest": 18}, "shares_of_the_highest_filled_state_percent": {"Au 5d": 28, "C 2p": 15, "Cl 3p": 12, "Tl 6p": 8, "Tl 6s": 7, "the rest": 30}, "shares_of_the_lowest_empty_state_percent": {"C 2p": 54, "Tl 6p": 24, "Cl 3p": 4, "Au 5d": 1, "the rest": 17}}, "structure": {"cell": {"a": 8.315, "b": 10.278, "c": 14.578, "alpha": 76.94, "beta": 75.61, "gamma": 80.12}, "sites": [["Tl", "2i", 0.0956, 0.2096, 0.1676], ["Au", "2i", 0.4199, 0.0607, 0.1017], ["C", "2i", 0.0098, 0.26, 0.3925], ["C", "2i", 0.0667, 0.0259, 0.3836], ["C", "2i", 0.0948, 0.9725, 0.6278], ["C", "2i", 0.1225, 0.1423, 0.3926], ["C", "2i", 0.1534, 0.7384, 0.6169], ["C", "2i", 0.1623, 0.7249, 0.2868], ["C", "2i", 0.2059, 0.8542, 0.6283], ["C", "2i", 0.2086, 0.836, 0.215], ["C", "2i", 0.2634, 0.6707, 0.3532], ["C", "2i", 0.2987, 0.1391, 0.4022], ["C", "2i", 0.3195, 0.5981, 0.0624], ["C", "2i", 0.3513, 0.8965, 0.2057], ["C", "2i", 0.3712, 0.7125, 0.9964], ["C", "2i", 0.3961, 0.2978, 0.9354], ["C", "2i", 0.4061, 0.7295, 0.348], ["C", "2i", 0.4138, 0.5354, 0.131], ["C", "2i", 0.441, 0.4135, 0.8686], ["C", "2i", 0.4464, 0.8406, 0.2751], ["C", "2i", 0.4877, 0.2306, 0.0041], ["H", "2i", 0.0493, 0.3512, 0.4004], ["H", "2i", 0.135, 0.0644, 0.6342], ["H", "2i", 0.1502, 0.9324, 0.3878], ["H", "2i", 0.2397, 0.6467, 0.6144], ["H", "2i", 0.3324, 0.8527, 0.6364], ["H", "2i", 0.3146, 0.2277, 0.4269], ["H", "2i", 0.3351, 0.0493, 0.4528], ["H", "2i", 0.3868, 0.1347, 0.333], ["Cl", "2i", 0.0167, 0.3436, 0.7045], ["Cl", "2i", 0.0761, 0.9049, 0.1359], ["Cl", "2i", 0.1417, 0.535, 0.0606], ["Cl", "2i", 0.2112, 0.5338, 0.4418], ["Cl", "2i", 0.2176, 0.235, 0.9318], ["Cl", "2i", 0.2544, 0.7892, 0.9107], ["Cl", "2i", 0.3214, 0.4932, 0.7867], ["Cl", "2i", 0.3516, 0.3977, 0.2159], ["Cl", "2i", 0.3785, 0.087, 0.728], ["Cl", "2i", 0.4715, 0.3364, 0.5696]], "relaxed_in": "r²SCAN+rVV10", "starting_structure": "a measured one from the Crystallography Open Database"}, "ground_state": {"method": "r²SCAN+rVV10", "program": "our DFT code", "energy_above_hull_meV_per_atom": 294, "magnetic_order": "none"}, "notes_on_the_results": {"notes": ["Part of C 2p lies far down, among the s bands, which pull its lower mark down to −12.2 eV, and can pull its centre too, which comes out at −5.66 eV, so neither is given as a value.", "Part of Tl 6p lies far down, among the s bands, which pull its lower mark down to −8.8 eV, so that isn't given as a value.", "Energies are from the valence-band top, and states are counted down to −12 eV, or −17 for Tl 6s, Tl 6p, C 2p and Cl 3p. A shell may have gaps between its marks, so its centre is a mean and needn't be a level. Weight in a distant band can pull a mark far out, and the centre too.", "The remaining notes are on the crystal's structure and ground state.", "The ground state's band edges weren't searched for again with spin–orbit coupling, so its gap with that may be too wide."]}, "run_times": {"this_property": ["Our DFT code, r²SCAN+rVV10 single point with density of states (78 atoms, 36 k-points, 168-point k-mesh for the density of states): 12 min on 16 vCPUs (Intel Xeon)."]}}